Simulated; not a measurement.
{"formula": "ThPo2Cl2", "space_group": "C2/m", "property": "band gap", "method": {"name": "HSE06, without phonons or spin–orbit coupling, but for the values that name the coupling", "program": "dft", "known_error": "In our tests HSE06 closed several narrow gaps, of up to 0.3 eV, and an optical one of 0.75 eV. A zero can also be false where the real crystal has a lower symmetry."}, "notes": ["The calculation keeps the crystal's symmetry, so it could miss a gap that needs orbitals or charges to order, or atoms to pair.", "The remaining notes are on the crystal's structure and ground state.", "Nearly all the compounds of Po from which the hull is built are copies of like elements' compounds, so a missing competing phase is likelier than usual."], "values": {"band_gap_eV": 0.0, "band_gap_with_spin_orbit_eV": 0.0}, "structure": {"cell": {"a": 7.214, "b": 14.005, "c": 7.746, "beta": 120.51}, "sites": [["Th", "4g", 0, 0.1539, 0], ["Po", "4i", 0.2416, 0, 0.378], ["Po", "4i", 0.2474, 0, 0.86], ["Cl", "8j", 0.0658, 0.2798, 0.7609]], "relaxed_in": "r²SCAN+rVV10", "starting_structure": "a guess, made by putting other elements into another crystal's structure, with its cell estimated from like compounds, by learned potentials and a fit to DFT's volumes"}, "ground_state": {"method": "r²SCAN+rVV10", "program": "dft", "energy_above_hull_meV_per_atom": 51, "band_gap_eV": 0.0, "band_gap_with_spin_orbit_eV": 0.0, "magnetic_order": "none"}, "notes_on_the_results": {"notes": ["When HSE06 is made self-consistent with spin–orbit coupling, there is still no gap.", "The remaining notes are on the crystal's structure and ground state.", "Spin–orbit coupling takes the ground state's density of states at the Fermi level from 0.21 to 0.27 per eV per atom."]}, "run_times": {"this_property": ["HSE06 single point with band energies (10 atoms, 60 k-points, bands at 6 k-points): 1.9 min on 16 vCPUs (Intel Xeon).", "r²SCAN+SOC single point with band energies (10 atoms, 108 k-points, with a search for the band edges over many further k-points): 18 min on 16 vCPUs (Intel Xeon).", "HSE06+SOC single point with band energies (10 atoms, 60 k-points, bands at 5 k-points): 2.3 h on 32 vCPUs (Intel Xeon).", "r²SCAN single point (10 atoms, 36 k-points): 37 s on 4 vCPUs (Intel Xeon).", "r²SCAN single point (10 atoms, 7×7×7 k-mesh): 15 s on 16 vCPUs (AMD EPYC).", "r²SCAN single point with band energies (10 atoms, 135 k-points, bands at 241 k-points): 16 s on 16 vCPUs (AMD EPYC).", "Together these used 78 vCPU-hours."]}}